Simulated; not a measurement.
{"property": "adsorption energy", "adsorbate": "Ti(OiPr)4", "adsorbate_name": "tetraisopropoxotitanium", "adsorbate_formula": "C12H28O4Ti", "surface": "a free monolayer of WS₂", "series": ["Adsorption of compounds of Ti on a free monolayer of WS₂, changing the ligands", "Adsorption of Ti(OiPr)4 on layered materials, changing the material"], "definition": "The energy of the slab with one adsorbate, less those of the relaxed clean slab and the free adsorbate, so that a negative one means binding. It has no zero-point, thermal or spin–orbit term.", "method": "Plane-wave PAW DFT, with a dipole correction and Gaussian smearing of 0.01 eV, extrapolated to none. r²SCAN+rVV10 relaxed the slabs at a cutoff of 570 eV with a shifted 2×2 mesh. rev-vdW-DF2, RPBE-D3, HSE06-D3 and ωB97M-V are self-consistent single points on those structures, at 510 eV (570 for ωB97M-V). D3 is the dftd3 library's, with zero damping for RPBE and Becke–Johnson damping for HSE06. The free adsorbate is in a box, at Γ, relaxed from a conformer that the learned potential OrbMol chose. The DFT code's cutoffs are the middle of a smooth edge, and its single points have its search for lower electronic states. The slab's runs have no spin, and that with the adsorbate was tested for a magnetic state.", "slab": "The sheet has the bulk crystal's lattice, and one atom is held so that it can't drift. Its cell has 32 S and 16 W, and one adsorbate on one side, which is 0.72 per nm².", "search": "The learned potential PET-MAD with D3 and another learned potential proposed poses from 240 starts and 48 further moves. DFT took a few steps in 10 trials, and went on to relax 4. The search was for the whole molecule, and didn't look for its reactions, whose products may lie much lower. Starts were put in contact, so a barrier may lie between the gas and a structure here.", "known_errors": "Against 9 measured energies of hydrocarbons, N₂ and CO on graphite or graphene, r²SCAN+rVV10 passed our check. It missed them by 0.01 eV on average (3% of their mean), and changes between like cases by 0.02 eV (7%). The other methods' errors in the energies were 6% in rev-vdW-DF2 and 6% in RPBE-D3. None of those adsorbates had Ti, so this case counts as unchecked. In 76 adsorptions of molecules on silicon and, less often, its oxide and nitride, mostly weak ones, the mean differences from our values corrected to CCSD(T) were 8% (0.05 eV) for r²SCAN+rVV10, 10% for rev-vdW-DF2, 12% for ωB97M-V, 15% for RPBE-D3 and 17% for HSE06-D3. In 70 random cases, two searches that were at least as thorough as this one differed by over 0.05 eV in five (by up to 1.2 eV, or about 50%), and in a sixth only one of them found a minimum with the molecule whole. So a lower structure is missed in a few per cent or more. In 25 cases, 1.3 to 2 times the area moved the energy by 0.02 eV on average (1%), and 0.19 at most. In 27 cases on nine crystalline faces, a slab half as thick again moved it by 0.01 eV on average (1%) and 0.08 at most, but on rutile TiO₂(110) the thickness moved it by up to 0.3 eV (12%).", "adsorption_energy_eV": {"r²SCAN+rVV10": -0.98, "rev-vdW-DF2": -0.94, "RPBE-D3": -1.06, "HSE06-D3": -1.48, "ωB97M-V": -1.22}, "agreement": "The 5 functionals agree on the sign. They span 0.54 eV, or 55% of r²SCAN+rVV10's value.", "log10_of_the_desorption_rate_per_s": {"about": "Only an estimate, which takes the binding energy for the barrier. Its prefactor of 1e16 per second is assumed, and could be off by two or three powers of ten. Each 0.1 eV of error in the energy is about another, and r²SCAN+rVV10 mostly binds too strongly, so the true rate is probably higher, and may lie outside the range. A reaction may come first.", "150 °C": {"r²SCAN+rVV10": 4, "range_over_the_functionals": [-2, 5]}, "300 °C": {"r²SCAN+rVV10": 7, "range_over_the_functionals": [3, 8]}}, "in_r²SCAN+rVV10": {"geometry": {"about": "A bond here is a distance within 0.4 Å of the sum of two covalent radii, or 0.3 Å with H.", "binding": "No atom of it is within bonding distance of the surface, and it has no ordinary hydrogen bond.", "pair_that_comes_nearest_to_a_bond_ang": {"adsorbate Ti to surface S": 3.37}, "height_of_its_lowest_O_over_the_outermost_S_ang": 2.77, "its_most_changed_bonds_free_and_adsorbed_ang": {"Ti–O": [[1.806, 1.78], [1.796, 1.811], [1.801, 1.809], [1.814, 1.814]]}, "largest_move_in_the_slab_but_for_H_ang": {"S": 0.01}, "shortest_distance_to_its_periodic_images_ang": 3.6}, "parts_of_the_energy_eV": {"straining_the_slab": 0.0, "straining_the_adsorbate": 0.07, "between_its_periodic_images_without_the_slab": -0.02, "joining_the_two_in_those_shapes": -1.03}, "rVV10's_term_within_the_whole_eV": -0.8, "bader_charges_e": {"net_on_the_adsorbate's_atoms": 0.0}, "dipole_of_the_free_adsorbate_debye": 1.78, "shift_of_the_vacuum_level_on_adsorption_eV": -0.79, "structure": {"about": "In Å, from the slab's nearest atom, with z along the outward normal.", "cell_ang": [[12.682, 0.0, 0.0], [-6.341, 10.983, 0.0], [0.0, 0.0, 27.0]], "adsorbate": ["Ti -1.66 -2.72 3.35", "C -2.83 0.87 3.81", "C -1.57 0.36 3.12", "C -0.32 0.55 3.96", "O -1.72 -1.00 2.79", "H -3.70 0.69 3.17", "H -2.98 0.35 4.76", "H -2.75 1.94 4.00", "H -1.44 0.91 2.18", "H -0.41 0.01 4.90", "H 0.56 0.18 3.42", "H -0.16 1.61 4.18", "C -3.58 -5.76 3.72", "C -4.17 -4.48 3.15", "C -5.14 -3.80 4.11", "O -3.14 -3.59 2.79", "H -2.89 -6.21 3.01", "H -3.03 -5.54 4.64", "H -4.37 -6.48 3.95", "H -4.72 -4.73 2.23", "H -5.51 -2.88 3.67", "H -5.98 -4.45 4.33", "H -4.63 -3.56 5.05", "C -2.79 -1.72 6.96", "C -1.97 -2.91 6.50", "C -0.69 -3.07 7.29", "O -1.67 -2.78 5.13", "H -3.08 -1.84 8.00", "H -2.20 -0.80 6.87", "H -3.69 -1.61 6.35", "H -2.58 -3.83 6.61", "H -0.07 -2.18 7.17", "H -0.12 -3.93 6.94", "H -0.90 -3.20 8.35", "C 0.56 -5.56 3.87", "C 0.99 -4.28 3.16", "C 1.90 -3.41 4.00", "O -0.15 -3.55 2.77", "H 1.43 -6.17 4.13", "H -0.09 -6.15 3.22", "H 0.02 -5.32 4.79", "H 1.52 -4.56 2.24", "H 2.81 -3.95 4.27", "H 2.18 -2.51 3.45", "H 1.39 -3.11 4.92"], "nearest_atoms_of_the_slab": ["S 0.00 0.00 0.00", "S -3.17 -5.49 -0.01", "S -1.59 2.75 0.00", "S -6.34 -5.49 0.00", "S -0.01 -5.49 0.00", "S 1.58 -2.74 0.00", "S -3.18 0.00 0.00", "S 3.17 -5.49 0.00", "S -4.76 -2.74 0.00", "S -1.59 -2.74 -0.01", "W -1.59 0.92 -1.56", "W -4.76 -4.57 -1.56", "W 1.58 -4.57 -1.56", "S -1.59 -8.23 0.00"]}}, "orbital_levels_from_the_vacuum_eV": {"about": "A thin slab's edges differ from a thick crystal's, and may be those of either face. An empty level within 1.2 eV of the vacuum is left out.", "r²SCAN+rVV10": {"clean_slab_over_the_whole_zone": {"highest_filled": -5.95, "lowest_empty": -3.98}, "free_adsorbate": {"highest_filled": -6.15, "lowest_empty": -1.46}, "clean_slab_on_the_mesh": {"highest_filled": -6.01, "lowest_empty": -3.9}, "with_the_adsorbate_on_the_mesh": {"highest_filled": -5.2, "lowest_empty": -3.11, "shares_of_those_on_the_adsorbate": [0.02, 0.0]}}, "HSE06": {"clean_slab_over_the_whole_zone": {"highest_filled": -6.12, "lowest_empty": -3.79}, "free_adsorbate": {"highest_filled": -6.95}, "clean_slab_on_the_mesh": {"highest_filled": -6.19, "lowest_empty": -3.69}, "with_the_adsorbate_on_the_mesh": {"highest_filled": -5.43, "lowest_empty": -2.94, "shares_of_those_on_the_adsorbate": [0.0, 0.0]}}}, "runs_below": "They are those on the slab with its adsorbate, and any that ran out of memory. The references' had like inputs, and are left out with their warnings. The first steps were stopped after six on purpose, which the DFT code can call a failure.", "run_times": ["relaxations with a learned potential, and not DFT (93 atoms): 47 s on one shared H100.", "search for poses with the learned potential PET-MAD-S 1.6.0 and D3 (93 atoms): 1,152 s on 16 vCPUs (Intel Xeon).", "r²SCAN+rVV10 first steps from several poses in the DFT code, 3 runs (93 atoms): 667 to 1,230 s each on 8 vCPUs (Intel Xeon).", "r²SCAN+rVV10 relaxation, 4 runs (93 atoms): 54 to 439 s each on 8 vCPUs (AMD EPYC, Intel Xeon).", "run in the DFT code that needed more memory, 4 runs: 262 to 2,267 s each on 8 vCPUs (AMD EPYC, Intel Xeon).", "r²SCAN+rVV10 single point, 2 runs (93 atoms): 346 to 475 s each on 16 vCPUs (Intel Xeon).", "rev-vdW-DF2 and RPBE single points (93 atoms): 71 s on 8 vCPUs (AMD EPYC).", "HSE06 single point (93 atoms): 957 s on 16 vCPUs (Intel Xeon).", "ωB97M-V single point (93 atoms): 2,365 s on 16 vCPUs (AMD EPYC)."]}